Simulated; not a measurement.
{"formula": "Li4Ge3SiO10", "space_group": "P1", "property": "band gap under pressure", "method": {"name": "r²SCAN, from cells of slightly less and more volume with the shape and atoms relaxed, at 0 K", "program": "dft", "known_error": "In our tests of r²SCAN on nine mostly stiff crystals without moments, the gap's dE/d ln V was on average 1.0 eV from the measured one and its dE/dP 7 meV per GPa, though a soft crystal's error per GPa can be many times that."}, "notes": ["The remaining notes are on the crystal's structure and ground state.", "The gap in r²SCAN is typically 20 to 30% too narrow, by our tests."], "structure": {"cell": {"a": 4.926, "b": 6.007, "c": 7.911, "alpha": 89.57, "beta": 72.11, "gamma": 89.92}, "sites": [["Li", "1a", 0, 0, 0], ["Li", "1a", 0.1092, 0.7079, 0.7738], ["Li", "1a", 0.4979, 0.703, 0.005], ["Li", "1a", 0.6097, 0.0005, 0.7787], ["Ge", "1a", 0.4052, 0.1905, 0.1867], ["Ge", "1a", 0.687, 0.5052, 0.6057], ["Ge", "1a", 0.9085, 0.5094, 0.1785], ["Si", "1a", 0.1875, 0.1961, 0.6072], ["O", "1a", 0.015, 0.0199, 0.7496], ["O", "1a", 0.0257, 0.4429, 0.6316], ["O", "1a", 0.2304, 0.1101, 0.4058], ["O", "1a", 0.2738, 0.4606, 0.1562], ["O", "1a", 0.3721, 0.0074, 0.032], ["O", "1a", 0.5027, 0.245, 0.6341], ["O", "1a", 0.5086, 0.6931, 0.7585], ["O", "1a", 0.7285, 0.6058, 0.3916], ["O", "1a", 0.7736, 0.2384, 0.1572], ["O", "1a", 0.8772, 0.6923, 0.0213]], "relaxed_in": "r²SCAN", "starting_structure": "a calculated one from the Alexandria database"}, "values": {"gap_slope_with_pressure_meV_per_GPa": 36.7, "gap_slope_with_log_volume_eV": -2.11, "least_direct_gap_slope_with_log_volume_eV": -2.11, "hydrostatic_bulk_modulus_GPa": 57.3}, "ground_state": {"method": "r²SCAN", "program": "dft", "energy_above_hull_meV_per_atom": 17, "band_gap_eV": 4.6, "magnetic_order": "none"}, "notes_on_the_results": {"notes": ["With 2% less and more volume (steps of 0.02 in ln V), and the shape and atoms relaxed, the pressure changes by +1.16 and −1.14 GPa, which is a bulk modulus of 57.3 GPa. Each 1% of volume changes a by 0.34%, b by 0.60% and c by 0.10%, and the angles too.", "The r²SCAN gap changes by +42 meV when squeezed and by −42 meV when stretched, so dE/d ln V is −2.11 eV and dE/dP is 36.7 meV per GPa.", "The gap stays direct, so the least direct gap has nearly the same slope."]}, "run_times": {"this_property": ["r²SCAN relaxation in a fixed cell, 11 runs (18 atoms, 168 k-points): from 11 s (2 steps) to 1.7 min (5 steps) on 16 vCPUs, summing to 7.7 min.", "r²SCAN single point with band energies, 3 runs (18 atoms, 48 k-points, bands at 94 k-points): 7 to 35 s each on 16 vCPUs, summing to 49 s.", "Together these used 2.3 vCPU-hours."]}}